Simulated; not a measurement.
{"material": "amorphous SiO₂/largely crystalline HfO₂ with an oxide layer of 75% Ba and 25% Y", "family": "dipole layers between amorphous silica and largely crystalline hafnia", "design": {"dopant": "Ba", "codopant": "Y", "share": 25}, "added_cations_1e14_per_cm2": {"Ba": 5.44, "Y": 1.81}, "method": "Learned potentials made this structure. NEP89 quenched the two films, and PET-MAD relaxed them, and then, with every mass set to 25 u, melted the middle of the stack at 5000 K, held it at 3200 K for 4.5 ps, cooled it to 1400 K in 9 ps and then to 100 K, and relaxed it. r²SCAN at 500 eV (PAW, Γ point, dipole correction) then relaxed it for up to 12 steps, towards 0.12 eV/Å. Atoms tagged 0 stayed where the potentials put them, and those tagged 2 moved as one body. The undoped stacks' and crystalline oxides' values were calculated beforehand in the DFT code, with the same PAW files. A threshold shift is the vacuum step of a blank, which is the same stack with a layer of HfO₂, less this stack's.", "check_against_measurements": "This method missed its check: for six elements, differences between mean shifts were 0.32 V off, where 0.25 was allowed and predicting no change gives 0.44. That supports a large change's direction, and not its size. The other quantities are unchecked. No measured shift was compared for Ba. Measured with Y alone, in other stacks: −0.14 V for 0.1 nm of its oxide, and −0.22 V for 0.7 nm (Zheng et al., IEEE Transactions on Electron Devices, 2022).", "limits": "There is no silicon channel, gate metal or fixed charge, and the layer was put at the interface by hand. The potentials have no explicit long-range electrostatics. PET-MAD's energies favour large dipoles more than r²SCAN's do, so it probably exaggerates differences between layers. The slab's free faces can set its gap. The melt's height is fixed by an assumed volume for each oxide, which the added thickness mostly repeats.", "note": "This is one small glass. Its step scatters from glass to glass by 0.6 to 1.2 V, depending on the layer, so only the mean of many is a prediction. A state's shares are as the DFT code divides it among the atoms, and another division would give other shares.", "zero_of_the_shifts": "The blank only adds HfO₂ to HfO₂, which should shift nothing, yet its vacuum step lies 0.26 ± 0.05 V from that of the stack with no layer, for an unknown cause. So the zero of these shifts is unsure by about that much, and those from the blank were mostly more negative than the measured ones.", "threshold_shift_of_all_cells_V": {"mean": -1.22, "standard_error": 0.086, "cells": 128, "mean_from_the_stack_with_no_layer": -0.955}, "r2SCAN": {"vacuum_step_hafnia_less_silica_eV": -0.211, "slab_gap_eV": 3.918, "highest_filled_state_shares": {"O": 0.95, "Si": 0.0, "Hf": 0.04, "Y": 0.0, "Ba": 0.01}, "lowest_empty_state_shares": {"O": 0.63, "Si": 0.3, "Hf": 0.01, "Y": 0.0, "Ba": 0.06}, "threshold_shift_V": -1.36, "largest_force_left_eV_per_angstrom": 0.225, "dopants": {"Ba": {"effective_coordination_number": 5.98, "oxygen_bond_angstrom": 2.721, "share_of_its_oxygens_on_Si": 0.4, "share_of_its_oxygens_on_Hf": 0.6}, "Y": {"effective_coordination_number": 5.77, "oxygen_bond_angstrom": 2.303, "share_of_its_oxygens_on_Si": 0.27, "share_of_its_oxygens_on_Hf": 0.64}}, "Si_O_Si_bridges": 44, "oxygens_on_one_Si": 7, "O_O_bonds": 0}, "structure_from_the_learned_potentials": {"cell_angstrom": [10.5, 10.5, 30.0], "elements": "O Si Si O O Si Si O O Si O O O O O O Si Si O O O O O Si O O O O O Si O O Si Si Si O O O O O Si O Si O O Si O Si O O O O O O Si Si Si O Si O Si O O O O O Si Si Si O O O O O O O Hf O O Hf Hf O Hf O Hf O O Hf O O O Hf O O Hf O Hf O O Hf O O O O Hf O O O Hf Hf O O O Hf O Hf O Hf O O O Hf O Hf O Hf O O O Hf O O Hf O O Hf O Hf O O O Hf O O Y Ba O Ba Ba Ba O Y O O O Ba O O O O Ba", "tags": "01110110100100100000110011110000010110001101001101000110001101001101100012212112121121211212222111121122221221122221211121122112121112212211212211111111111111111", "positions_angstrom": [[3.617, 1.126, 7.556], [1.596, 1.291, 10.958], [8.03, 1.0, 12.045], [8.278, 1.098, 10.454], [2.63, 7.328, 5.729], [5.82, 5.695, 12.361], [0.132, 2.097, 13.429], [6.095, 4.151, 5.966], [6.005, 6.179, 10.792], [1.507, 3.139, 6.352], [9.418, 0.23, 6.183], [1.863, 8.178, 10.167], [2.141, 4.634, 6.113], [0.182, 6.115, 6.175], [5.936, 2.855, 10.36], [10.441, 2.784, 6.02], [6.279, 2.517, 6.156], [1.749, 6.162, 6.505], [7.219, 9.412, 7.035], [8.988, 1.961, 8.106], [0.215, 3.491, 14.212], [8.094, 9.912, 12.442], [2.459, 2.173, 5.455], [8.832, 9.543, 7.136], [4.077, 2.331, 12.468], [4.615, 8.306, 11.282], [5.972, 4.112, 12.596], [4.832, 8.564, 13.917], [9.32, 8.074, 6.74], [2.61, 7.685, 8.825], [4.846, 8.746, 6.496], [6.202, 2.205, 7.755], [6.778, 5.261, 6.957], [9.095, 8.633, 12.28], [9.443, 6.507, 7.111], [0.344, 1.031, 9.965], [9.106, 1.87, 12.858], [1.699, 2.822, 7.947], [9.465, 6.393, 8.743], [7.808, 2.2, 5.705], [1.658, 8.91, 11.595], [2.462, 8.113, 12.762], [3.26, 8.761, 6.272], [9.775, 5.417, 11.336], [5.09, 1.649, 5.44], [9.194, 1.832, 6.481], [2.83, 1.762, 10.064], [4.073, 7.821, 12.755], [9.324, 9.931, 8.634], [6.762, 6.41, 13.402], [3.969, 6.852, 9.138], [2.619, 8.9, 7.75], [6.53, 4.688, 8.456], [2.181, 10.428, 11.635], [5.523, 2.649, 11.935], [3.077, 2.262, 8.583], [6.088, 8.315, 7.402], [6.265, 6.781, 6.912], [9.302, 6.467, 10.328], [1.144, 2.329, 12.103], [3.602, 1.123, 5.925], [0.652, 0.824, 14.216], [8.343, 5.433, 6.612], [1.749, 6.509, 8.113], [6.568, 1.506, 12.455], [0.101, 9.018, 11.898], [5.746, 3.326, 8.834], [9.378, 0.916, 9.298], [5.191, 7.398, 10.071], [5.972, 8.356, 9.035], [3.092, 10.142, 5.422], [4.138, 3.494, 8.683], [4.191, 8.673, 16.875], [0.29, 7.914, 22.554], [0.339, 9.665, 24.509], [9.599, 9.6, 20.906], [1.705, 9.663, 23.034], [4.021, 0.809, 17.568], [9.217, 1.069, 19.334], [6.954, 2.656, 23.053], [0.274, 7.983, 20.328], [5.542, 0.911, 22.564], [7.787, 2.539, 18.815], [6.766, 0.728, 18.701], [9.545, 4.407, 24.145], [6.758, 8.344, 18.711], [8.398, 9.661, 24.574], [0.229, 4.574, 20.498], [1.667, 9.643, 16.303], [8.065, 4.406, 22.766], [4.426, 6.264, 19.778], [6.954, 6.157, 23.052], [3.14, 9.661, 24.568], [8.399, 6.16, 24.574], [1.704, 2.662, 23.031], [6.757, 9.535, 20.989], [5.556, 7.943, 20.385], [6.856, 4.494, 18.508], [1.441, 2.657, 16.713], [6.957, 9.658, 23.048], [1.607, 9.618, 20.954], [7.412, 6.909, 16.176], [5.584, 2.656, 24.525], [5.538, 4.406, 22.566], [1.704, 6.163, 23.034], [2.82, 7.914, 22.75], [6.732, 6.225, 20.881], [8.068, 7.908, 22.761], [9.544, 7.909, 24.144], [3.277, 2.865, 17.406], [4.328, 9.236, 19.475], [5.539, 7.902, 22.566], [8.398, 2.656, 24.578], [9.546, 0.91, 24.143], [5.584, 6.155, 24.525], [2.604, 9.504, 17.947], [0.288, 4.412, 22.553], [5.604, 9.839, 17.557], [8.74, 2.605, 17.006], [9.464, 8.521, 18.622], [0.341, 2.662, 24.51], [10.386, 3.718, 17.375], [4.22, 3.502, 19.221], [4.287, 4.41, 24.146], [5.583, 9.659, 24.515], [2.676, 5.977, 18.866], [1.331, 4.457, 18.816], [2.822, 0.911, 22.748], [6.782, 2.864, 20.706], [4.287, 7.91, 24.146], [1.613, 6.14, 20.864], [1.733, 7.76, 18.741], [0.446, 0.77, 20.417], [2.818, 4.415, 22.75], [0.34, 6.16, 24.511], [8.145, 9.802, 19.564], [0.293, 0.916, 22.552], [4.288, 0.909, 24.145], [4.175, 3.008, 15.718], [3.262, 5.128, 17.19], [8.071, 0.909, 22.758], [5.72, 4.547, 20.194], [3.141, 2.662, 24.561], [3.141, 6.164, 24.566], [8.403, 6.59, 18.105], [9.954, 0.169, 16.371], [6.837, 9.958, 16.054], [5.521, 5.246, 16.164], [4.282, 1.129, 20.384], [3.244, 0.21, 14.632], [8.619, 7.794, 10.911], [6.967, 8.34, 14.651], [4.257, 6.164, 12.777], [9.44, 3.669, 19.264], [9.652, 6.279, 20.1], [9.091, 5.404, 14.17], [9.82, 5.46, 16.792], [9.009, 7.948, 13.704], [1.548, 0.558, 18.793], [1.221, 2.632, 20.926], [2.748, 4.004, 13.794]]}, "structure_after_r2SCAN": {"cell_angstrom": [10.5, 10.5, 30.0], "elements": "O Si Si O O Si Si O O Si O O O O O O Si Si O O O O O Si O O O O O Si O O Si Si Si O O O O O Si O Si O O Si O Si O O O O O O Si Si Si O Si O Si O O O O O Si Si Si O O O O O O O Hf O O Hf Hf O Hf O Hf O O Hf O O O Hf O O Hf O Hf O O Hf O O O O Hf O O O Hf Hf O O O Hf O Hf O Hf O O O Hf O Hf O Hf O O O Hf O O Hf O O Hf O Hf O O O Hf O O Y Ba O Ba Ba Ba O Y O O O Ba O O O O Ba", "tags": "01110110100100100000110011110000010110001101001101000110001101001101100012212112121121211212222111121122221221122221211121122112121112212211212211111111111111111", "positions_angstrom": [[3.617, 1.126, 7.556], [1.623, 1.259, 10.956], [8.175, 1.085, 12.074], [8.383, 1.26, 10.48], [2.63, 7.328, 5.729], [5.906, 5.615, 12.31], [0.287, 1.983, 13.474], [6.095, 4.151, 5.966], [6.016, 6.136, 10.746], [1.507, 3.139, 6.352], [9.418, 0.23, 6.183], [1.855, 8.143, 10.169], [2.141, 4.634, 6.113], [0.182, 6.115, 6.175], [5.952, 2.793, 10.332], [10.441, 2.784, 6.02], [6.279, 2.517, 6.156], [1.749, 6.162, 6.505], [7.219, 9.412, 7.035], [8.988, 1.961, 8.106], [0.492, 3.255, 14.462], [8.299, 10.005, 12.347], [2.459, 2.173, 5.455], [8.832, 9.543, 7.136], [4.122, 2.093, 12.42], [4.634, 8.304, 11.23], [5.78, 4.029, 12.564], [5.057, 8.566, 13.798], [9.32, 8.074, 6.74], [2.61, 7.685, 8.825], [4.846, 8.746, 6.496], [6.202, 2.205, 7.755], [6.778, 5.261, 6.957], [9.088, 8.613, 12.336], [9.443, 6.507, 7.111], [0.394, 0.992, 9.931], [9.209, 1.969, 12.953], [1.699, 2.822, 7.947], [9.465, 6.393, 8.743], [7.808, 2.2, 5.705], [1.692, 8.839, 11.624], [2.571, 8.086, 12.769], [3.26, 8.761, 6.272], [10.037, 5.493, 11.295], [5.09, 1.649, 5.44], [9.194, 1.832, 6.481], [2.849, 1.741, 10.053], [4.189, 7.818, 12.73], [9.324, 9.931, 8.634], [7.062, 6.103, 13.259], [3.969, 6.852, 9.138], [2.619, 8.9, 7.75], [6.53, 4.688, 8.456], [2.173, 10.369, 11.596], [5.533, 2.54, 11.895], [3.077, 2.262, 8.583], [6.088, 8.315, 7.402], [6.265, 6.781, 6.912], [9.418, 6.508, 10.337], [1.189, 2.306, 12.102], [3.602, 1.123, 5.925], [0.762, 0.589, 14.053], [8.343, 5.433, 6.612], [1.749, 6.509, 8.113], [6.704, 1.572, 12.49], [0.16, 8.788, 12.016], [5.746, 3.326, 8.834], [9.412, 0.928, 9.301], [5.208, 7.371, 10.055], [5.972, 8.356, 9.035], [3.092, 10.142, 5.422], [4.138, 3.494, 8.683], [5.109, 8.183, 16.56], [1.207, 7.345, 22.175], [1.256, 9.096, 24.13], [10.539, 9.003, 20.531], [2.622, 9.094, 22.655], [4.86, 0.339, 17.31], [10.171, 0.448, 18.922], [7.87, 2.087, 22.673], [1.185, 7.351, 19.927], [6.459, 0.342, 22.185], [8.739, 1.974, 18.624], [7.674, 0.214, 18.476], [10.462, 3.838, 23.765], [7.619, 7.805, 18.393], [9.314, 9.092, 24.195], [1.266, 3.965, 20.058], [2.323, 9.163, 16.026], [8.982, 3.837, 22.386], [5.325, 5.725, 19.446], [7.87, 5.588, 22.673], [4.057, 9.092, 24.189], [9.316, 5.592, 24.195], [2.621, 2.093, 22.652], [7.685, 8.952, 20.639], [6.427, 7.402, 20.037], [7.758, 3.862, 18.271], [2.254, 2.242, 16.202], [7.874, 9.089, 22.669], [2.523, 9.04, 20.542], [7.947, 6.027, 16.014], [6.5, 2.088, 24.146], [6.455, 3.837, 22.187], [2.62, 5.594, 22.655], [3.736, 7.345, 22.371], [7.66, 5.676, 20.464], [8.985, 7.339, 22.382], [10.46, 7.34, 23.765], [3.962, 2.35, 17.22], [5.219, 8.743, 19.179], [6.456, 7.333, 22.186], [9.315, 2.087, 24.198], [10.463, 0.341, 23.764], [6.501, 5.586, 24.146], [3.418, 8.995, 17.55], [1.205, 3.843, 22.173], [6.393, 9.466, 17.431], [9.325, 2.13, 16.647], [10.313, 7.852, 18.296], [1.258, 2.094, 24.13], [11.066, 3.186, 16.786], [5.035, 3.034, 18.934], [5.204, 3.842, 23.767], [6.5, 9.09, 24.136], [3.662, 5.418, 18.389], [2.33, 3.862, 18.305], [3.739, 0.342, 22.369], [7.673, 2.305, 20.419], [5.204, 7.341, 23.767], [2.564, 5.559, 20.441], [2.66, 7.197, 18.328], [1.383, 0.192, 20.043], [3.735, 3.846, 22.371], [1.256, 5.592, 24.131], [9.072, 9.202, 19.234], [1.21, 0.347, 22.173], [5.205, 0.34, 23.766], [4.858, 2.32, 15.497], [4.305, 4.604, 16.713], [8.987, 0.34, 22.378], [6.578, 4.006, 19.91], [4.058, 2.093, 24.182], [4.058, 5.595, 24.186], [9.056, 5.936, 17.969], [10.29, -0.71, 15.908], [7.595, 9.387, 15.904], [6.988, 3.606, 15.726], [5.093, 0.636, 20.096], [3.537, 0.21, 14.344], [8.622, 7.754, 10.958], [6.848, 7.609, 14.958], [4.41, 6.181, 12.802], [10.443, 3.053, 18.834], [10.589, 5.633, 19.773], [9.691, 5.51, 14.064], [10.58, 5.041, 16.582], [8.929, 7.955, 13.764], [2.602, 0.17, 18.485], [2.18, 2.061, 20.55], [3.258, 3.894, 14.165]]}, "run_times": ["melt and quench of 2 cells with the learned potential PET-MAD, 64 runs (161 atoms): 1,936 to 6,638 s each on 4 vCPUs (AMD EPYC, Intel Xeon).", "r²SCAN relaxation, 128 runs (161 atoms): 107 to 960 s each on 16 vCPUs (AMD EPYC, Intel Xeon).", "HSE06 single point, 4 runs (161 atoms): 423 to 945 s each on 16 vCPUs (AMD EPYC, Intel Xeon)."]}